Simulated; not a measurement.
{"formula": "Na4Cr3UO14", "space_group": "P-1", "property": "Bader charges", "method": {"name": "r²SCAN, with Bader's analysis of the density", "program": "our DFT code", "known_error": "In our tests on over 100 crystals, our DFT code's and VASP's mean charges of an element differed by 0.01 e in the median, and by about 0.3 e at most, in perchlorates, where our DFT code's match a calculation with all the electrons."}, "notes": ["Sites are numbered by element in the order of the structure's list, and are given only where an element's atoms differ by 0.05 e or more.", "A Bader charge is not an oxidation state: in a salt it's usually smaller, and in an alloy it also counts how the atoms share the space.", "Our own script averages the atoms' charges, and gives any maximum of the density on a bond between two like atoms of a non-metal or metalloid to those atoms.", "The values leave out spin–orbit coupling.", "The remaining notes are on the crystal's structure and ground state.", "Where empty 5f levels set the gap, that in r²SCAN can be far narrower than a hybrid functional's, and we haven't tested it against measurement.", "With spin–orbit coupling a gap in r²SCAN is usually too narrow, so it needn't be nearer the real one than the gap without."], "caution": "The crystal's structure or ground state is in some doubt; see the notes after the results.", "structure": {"cell": {"a": 7.122, "b": 8.449, "c": 11.494, "alpha": 80.51, "beta": 79.11, "gamma": 69.58}, "sites": [["Na", "2i", 0.0433, 0.4102, 0.1754], ["Na", "2i", 0.2206, 0.9632, 0.7147], ["Na", "2i", 0.2686, 0.7187, 0.0146], ["Na", "2i", 0.3459, 0.3496, 0.5426], ["Cr", "2i", 0.0214, 0.7631, 0.544], ["Cr", "2i", 0.2519, 0.1621, 0.9762], ["Cr", "2i", 0.4788, 0.5812, 0.7606], ["U", "2i", 0.3178, 0.8817, 0.2658], ["O", "2i", 0.0473, 0.5748, 0.6124], ["O", "2i", 0.0502, 0.0973, 0.3545], ["O", "2i", 0.063, 0.3312, 0.9491], ["O", "2i", 0.1274, 0.8306, 0.2114], ["O", "2i", 0.1444, 0.1851, 0.545], ["O", "2i", 0.2293, 0.0043, 0.925], ["O", "2i", 0.2421, 0.7659, 0.466], ["O", "2i", 0.247, 0.6732, 0.8224], ["O", "2i", 0.2509, 0.1267, 0.1234], ["O", "2i", 0.369, 0.4639, 0.1403], ["O", "2i", 0.4638, 0.2865, 0.3467], ["O", "2i", 0.4688, 0.194, 0.9119], ["O", "2i", 0.4851, 0.0774, 0.6792], ["O", "2i", 0.507, 0.5951, 0.2962]], "relaxed_in": "r²SCAN", "starting_structure": "a measured one from the Crystallography Open Database"}, "values": {"mean_charges_e": {"Na": 0.91, "Cr": 2.2, "U": 3.09, "O": -0.95}, "charges_of_unlike_sites_e": {"O1": -0.9, "O2": -1.03, "O3": -0.91, "O4": -0.95, "O5": -0.87, "O6": -0.87, "O7": -0.98, "O8": -0.97, "O9": -0.99, "O10": -0.95, "O11": -0.9, "O12": -1.0, "O13": -0.96, "O14": -1.03}, "mean_basin_volumes_Å3": {"Na": 8.9, "Cr": 7.2, "U": 14.2, "O": 17.2}}, "ground_state": {"method": "r²SCAN", "program": "our DFT code", "energy_above_hull_meV_per_atom": 0, "magnetic_order": "none"}, "notes_on_the_results": {"notes": ["The remaining notes are on the crystal's structure and ground state.", "The ground state's band edges weren't searched for again with spin–orbit coupling, so its gap with that may be too wide."]}, "run_times": {"this_property": ["Our DFT code, r²SCAN single point with Bader charges (44 atoms, 80 k-points): 94 s on 16 vCPUs (AMD EPYC)."]}}